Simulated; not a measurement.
{"formula": "BaMgAgSn2", "space_group": "I-4m2", "property": "Bader charges", "method": {"name": "r²SCAN, with Bader's analysis of the density", "program": "our DFT code", "known_error": "In our tests on over 100 crystals, our DFT code's and VASP's mean charges of an element differed by 0.01 e in the median, and by about 0.3 e at most, in perchlorates, where our DFT code's match a calculation with all the electrons."}, "notes": ["A Bader charge is not an oxidation state: in a salt it's usually smaller, and in an alloy it also counts how the atoms share the space.", "Our own script averages the atoms' charges, and gives any maximum of the density on a bond between two like atoms of a non-metal or metalloid to those atoms.", "Electrons between the atoms, as in an electride, count as an atom's unless the density has a maximum there.", "The values leave out spin–orbit coupling."], "structure": {"cell": {"a": 4.8, "c": 12.168}, "sites": [["Ba", "2a", 0, 0, 0], ["Mg", "2c", 0, 0.5, 0.25], ["Ag", "2d", 0, 0.5, 0.75], ["Sn", "4e", 0, 0, 0.3814]], "relaxed_in": "r²SCAN", "starting_structure": "a calculated one from the Alexandria database"}, "values": {"mean_charges_e": {"Ba": 1.27, "Mg": 1.47, "Ag": -0.5, "Sn": -1.12}, "mean_basin_volumes_Å3": {"Ba": 28.8, "Mg": 8.2, "Ag": 26.7, "Sn": 38.2}}, "ground_state": {"method": "r²SCAN", "program": "our DFT code", "energy_above_hull_meV_per_atom": 0, "magnetic_order": "none"}, "run_times": {"this_property": ["Our DFT code, r²SCAN single point with Bader charges (5 atoms, 800 k-points): 22 s on 4 vCPUs (AMD EPYC)."]}}